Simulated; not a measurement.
{"material": "amorphous Si₀.₉Zn₀.₁O₁.₉ on 4H-SiC", "family": "amorphous insulators on GaN and silicon carbide", "design": {"channel": "4H-SiC", "host": "Si", "guest": "Zn", "share": 0.1, "nitrogen": 0}, "what": "one periodic stack of amorphous Si₀.₉Zn₀.₁O₁.₉ and 4H-SiC(0001), with two interfaces", "formula": "Zn4C120H24O84Si154", "method": "Quenched from the melt with the learned potential PET-MAD, and partly relaxed in r²SCAN with the channel's inner planes held. The barriers use this stack's line-up, HSE06 edges for the channel, and dielectric-dependent PBE0 edges for the vibrating glass. The channel is two mirrored halves, whose backs are capped with hydrogen and face each other across a gap.", "check_against_measurements": {"summary": "Barriers for holes were compared with 18 photoemission values from three groups, mostly of simple oxides on GaN. A change of insulator within one group's values was 0.63 eV off, against 1.03 eV for predicting no change, but among the metal oxides alone it was hardly better than predicting no change. Barriers for electrons failed the same check (1.6 eV off, no better than no change), and oxynitrides, the interface's own dipole and the other properties are unchecked.", "properties": {"barrier for holes": {"bar": "missed, with an error in a change of 0.63 eV, where 0.5 was allowed and predicting no change gives 1.03", "least_change_taken_as_resolved": "0.65 eV"}}, "failed": {"barrier for electrons": "an error in a change of 1.63 eV, against a bar of 0.50 and 1.60 for predicting no change"}}, "known_limit": "Against 12 measured cases on GaN and SiC, ten of this method's conduction edges were within about 0.8 eV, as often high as low. MgO's was about 3 eV too low, and that of an oxide of Al and Ti 1.5 eV too high. So a change in the barrier for electrons between insulators was no better than predicting none.", "caveats": ["By our own rule, a cell is partly crystallised if its cations' strongest Bragg peak is over half a perfect crystal's. Glassy ones have 0.15 to 0.4 of it, and some lie between.", "The hybrid's gaps of these glasses can miss those of real films by about 2 eV either way. Silica's is 9.9 eV against a measured 8.9 (Afanas'ev and Stesmans, 2000), and MgO's barriers on GaN are 2.3 eV for holes and 0.1 for electrons, against a measured 1.2 and 2.8 (Supardan and colleagues, 2019)."], "against_photoemission": "This very pair wasn't compared. In the check's SiO₂ on 4H-SiC, the insulator's conduction edge over the channel's valence edge is 0.13 eV above one group's measured value, and the barrier for holes is 0.88 eV above one group's measured value. This design may miss by another amount.", "quench_ps": 13.8, "partly_crystallised": false, "strongest_bragg_peak_of_the_cations": 0.193, "barriers_ev": {"electrons": 2.144, "holes": 3.623}, "r2scan_gap_at_one_k_point_ev": 2.202, "largest_force_left_ev_angstrom": 0.069, "structure_from_learned_potential": {"lattice_angstrom": [[9.228, 5.328, 0.0], [-9.228, 5.328, 0.0], [0.0, 0.0, 46.068]], "sites_fractional": [["Si", 0.0037, 0.506, 0.5932], ["Si", 0.1706, 0.8371, 0.5942], ["Si", 0.9984, 0.0064, 0.5948], ["Si", 0.1694, 0.3428, 0.5974], ["Si", 0.3336, 0.6741, 0.5956], ["Si", 0.3324, 0.167, 0.5966], ["Si", 0.507, 0.5063, 0.5971], ["Si", 0.6714, 0.8473, 0.5946], ["Si", 0.5029, 0.0071, 0.5963], ["Si", 0.6665, 0.3363, 0.5949], ["Si", 0.8363, 0.6716, 0.5877], ["Si", 0.8358, 0.173, 0.5949], ["C", 0.169, 0.6716, 0.5796], ["C", 0.334, 0.0038, 0.5814], ["C", 0.1675, 0.1727, 0.5831], ["C", 0.3387, 0.5066, 0.5834], ["C", 0.5012, 0.8376, 0.5819], ["C", 0.4981, 0.3368, 0.5823], ["C", 0.6693, 0.6739, 0.5819], ["C", 0.8363, 0.0063, 0.5798], ["C", 0.6684, 0.1714, 0.5804], ["C", 0.8354, 0.5045, 0.5805], ["C", 0.0034, 0.8397, 0.5815], ["C", 0.0046, 0.3398, 0.5813], ["Si", 0.1678, 0.6676, 0.5396], ["Si", 0.3342, 0.0011, 0.5406], ["Si", 0.1668, 0.1685, 0.5411], ["Si", 0.334, 0.5007, 0.5413], ["Si", 0.5001, 0.8345, 0.5407], ["Si", 0.4986, 0.333, 0.541], ["Si", 0.6661, 0.6675, 0.5398], ["Si", 0.8336, 0.0015, 0.5398], ["Si", 0.6664, 0.1669, 0.5404], ["Si", 0.8335, 0.4999, 0.5392], ["Si", 0.0011, 0.8348, 0.5395], ["Si", 0.0011, 0.3341, 0.5404], ["C", 0.1667, 0.5, 0.5267], ["C", 0.3333, 0.8333, 0.5267], ["C", 0.1667, 1.0, 0.5267], ["C", 0.3333, 0.3333, 0.5267], ["C", 0.5, 0.6667, 0.5267], ["C", 0.5, 0.1667, 0.5267], ["C", 0.6667, 0.5, 0.5267], ["C", 0.8333, 0.8333, 0.5267], ["C", 0.6667, 1.0, 0.5267], ["C", 0.8333, 0.3333, 0.5267], ["C", 0.0, 0.6667, 0.5267], ["C", 0.0, 0.1667, 0.5267], ["Si", 0.1667, 0.5, 0.4856], ["Si", 0.3333, 0.8333, 0.4856], ["Si", 0.1667, 1.0, 0.4856], ["Si", 0.3333, 0.3333, 0.4856], ["Si", 0.5, 0.6667, 0.4856], ["Si", 0.5, 0.1667, 0.4856], ["Si", 0.6667, 0.5, 0.4856], ["Si", 0.8333, 0.8333, 0.4856], ["Si", 0.6667, 1.0, 0.4856], ["Si", 0.8333, 0.3333, 0.4856], ["Si", 0.0, 0.6667, 0.4856], ["Si", 0.0, 0.1667, 0.4856], ["C", 0.1667, 0.6667, 0.4719], ["C", 0.3333, 0.0, 0.4719], ["C", 0.1667, 0.1667, 0.4719], ["C", 0.3333, 0.5, 0.4719], ["C", 0.5, 0.8333, 0.4719], ["C", 0.5, 0.3333, 0.4719], ["C", 0.6667, 0.6667, 0.4719], ["C", 0.8333, 0.0, 0.4719], ["C", 0.6667, 0.1667, 0.4719], ["C", 0.8333, 0.5, 0.4719], ["C", 0.0, 0.8333, 0.4719], ["C", 0.0, 0.3333, 0.4719], ["Si", 0.1667, 0.6667, 0.4309], ["Si", 0.3333, 0.0, 0.4309], ["Si", 0.1667, 0.1667, 0.4309], ["Si", 0.3333, 0.5, 0.4309], ["Si", 0.5, 0.8333, 0.4309], ["Si", 0.5, 0.3333, 0.4309], ["Si", 0.6667, 0.6667, 0.4309], ["Si", 0.8333, 0.0, 0.4309], ["Si", 0.6667, 0.1667, 0.4309], ["Si", 0.8333, 0.5, 0.4309], ["Si", 0.0, 0.8333, 0.4309], ["Si", 0.0, 0.3333, 0.4309], ["C", 1.0, 0.5, 0.4174], ["C", 0.1667, 0.8333, 0.4174], ["C", 0.0, 0.0, 0.4174], ["C", 0.1667, 0.3333, 0.4174], ["C", 0.3333, 0.6667, 0.4174], ["C", 0.3333, 0.1667, 0.4174], ["C", 0.5, 0.5, 0.4174], ["C", 0.6667, 0.8333, 0.4174], ["C", 0.5, 1.0, 0.4174], ["C", 0.6667, 0.3333, 0.4174], ["C", 0.8333, 0.6667, 0.4174], ["C", 0.8333, 0.1667, 0.4174], ["Si", 1.0, 0.5, 0.3762], ["Si", 0.1667, 0.8333, 0.3762], ["Si", 0.0, 0.0, 0.3762], ["Si", 0.1667, 0.3333, 0.3762], ["Si", 0.3333, 0.6667, 0.3762], ["Si", 0.3333, 0.1667, 0.3762], ["Si", 0.5, 0.5, 0.3762], ["Si", 0.6667, 0.8333, 0.3762], ["Si", 0.5, 1.0, 0.3762], ["Si", 0.6667, 0.3333, 0.3762], ["Si", 0.8333, 0.6667, 0.3762], ["Si", 0.8333, 0.1667, 0.3762], ["C", 0.1667, 0.6667, 0.3626], ["C", 0.3333, 0.0, 0.3626], ["C", 0.1667, 0.1667, 0.3626], ["C", 0.3333, 0.5, 0.3626], ["C", 0.5, 0.8333, 0.3626], ["C", 0.5, 0.3333, 0.3626], ["C", 0.6667, 0.6667, 0.3626], ["C", 0.8333, 0.0, 0.3626], ["C", 0.6667, 0.1667, 0.3626], ["C", 0.8333, 0.5, 0.3626], ["C", 0.0, 0.8333, 0.3626], ["C", 0.0, 0.3333, 0.3626], ["H", 0.1667, 0.6667, 0.3393], ["H", 0.3333, 0.0, 0.3393], ["H", 0.1667, 0.1667, 0.3393], ["H", 0.3333, 0.5, 0.3393], ["H", 0.5, 0.8333, 0.3393], ["H", 0.5, 0.3333, 0.3393], ["H", 0.6667, 0.6667, 0.3393], ["H", 0.8333, 0.0, 0.3393], ["H", 0.6667, 0.1667, 0.3393], ["H", 0.8333, 0.5, 0.3393], ["H", 0.0, 0.8333, 0.3393], ["H", 0.0, 0.3333, 0.3393], ["Si", 0.0006, 0.4991, 0.0], ["Si", 0.1643, 0.8303, 0.0011], ["Si", 0.994, 0.9957, 0.9984], ["Si", 0.1629, 0.3262, 0.9965], ["Si", 0.3299, 0.6662, 0.0006], ["Si", 0.3299, 0.1646, 0.0013], ["Si", 0.5049, 0.5049, 0.9985], ["Si", 0.6654, 0.8326, 0.0029], ["Si", 0.4976, 0.0009, 0.0001], ["Si", 0.6597, 0.3268, 0.9986], ["Si", 0.8325, 0.6653, 0.0017], ["Si", 0.8287, 0.1646, 0.9993], ["C", 0.1646, 0.6649, 0.0152], ["C", 0.3304, 0.9977, 0.0143], ["C", 0.162, 0.1632, 0.0126], ["C", 0.3321, 0.497, 0.011], ["C", 0.4975, 0.8334, 0.0134], ["C", 0.4985, 0.3353, 0.0131], ["C", 0.6661, 0.6659, 0.0152], ["C", 0.8322, 0.9997, 0.0141], ["C", 0.6636, 0.1658, 0.014], ["C", 0.83, 0.4949, 0.0122], ["C", 0.9991, 0.8328, 0.0136], ["C", 0.0003, 0.3318, 0.0122], ["Si", 0.1663, 0.6663, 0.0553], ["Si", 0.3329, 0.9995, 0.055], ["Si", 0.1653, 0.1662, 0.0541], ["Si", 0.3327, 0.4986, 0.0536], ["Si", 0.4994, 0.8338, 0.0548], ["Si", 0.5002, 0.3343, 0.0543], ["Si", 0.6664, 0.6661, 0.0554], ["Si", 0.8337, 0.0004, 0.0547], ["Si", 0.6662, 0.1668, 0.0546], ["Si", 0.8324, 0.4983, 0.0542], ["Si", 0.0, 0.8338, 0.0547], ["Si", 0.0006, 0.3331, 0.0539], ["C", 0.1667, 0.5, 0.0682], ["C", 0.3333, 0.8333, 0.0682], ["C", 0.1667, 1.0, 0.0682], ["C", 0.3333, 0.3333, 0.0682], ["C", 0.5, 0.6667, 0.0682], ["C", 0.5, 0.1667, 0.0682], ["C", 0.6667, 0.5, 0.0682], ["C", 0.8333, 0.8333, 0.0682], ["C", 0.6667, 1.0, 0.0682], ["C", 0.8333, 0.3333, 0.0682], ["C", 0.0, 0.6667, 0.0682], ["C", 0.0, 0.1667, 0.0682], ["Si", 0.1667, 0.5, 0.1093], ["Si", 0.3333, 0.8333, 0.1093], ["Si", 0.1667, 1.0, 0.1093], ["Si", 0.3333, 0.3333, 0.1093], ["Si", 0.5, 0.6667, 0.1093], ["Si", 0.5, 0.1667, 0.1093], ["Si", 0.6667, 0.5, 0.1093], ["Si", 0.8333, 0.8333, 0.1093], ["Si", 0.6667, 1.0, 0.1093], ["Si", 0.8333, 0.3333, 0.1093], ["Si", 0.0, 0.6667, 0.1093], ["Si", 0.0, 0.1667, 0.1093], ["C", 0.1667, 0.6667, 0.123], ["C", 0.3333, 0.0, 0.123], ["C", 0.1667, 0.1667, 0.123], ["C", 0.3333, 0.5, 0.123], ["C", 0.5, 0.8333, 0.123], ["C", 0.5, 0.3333, 0.123], ["C", 0.6667, 0.6667, 0.123], ["C", 0.8333, 0.0, 0.123], ["C", 0.6667, 0.1667, 0.123], ["C", 0.8333, 0.5, 0.123], ["C", 0.0, 0.8333, 0.123], ["C", 0.0, 0.3333, 0.123], ["Si", 0.1667, 0.6667, 0.164], ["Si", 0.3333, 0.0, 0.164], ["Si", 0.1667, 0.1667, 0.164], ["Si", 0.3333, 0.5, 0.164], ["Si", 0.5, 0.8333, 0.164], ["Si", 0.5, 0.3333, 0.164], ["Si", 0.6667, 0.6667, 0.164], ["Si", 0.8333, 0.0, 0.164], ["Si", 0.6667, 0.1667, 0.164], ["Si", 0.8333, 0.5, 0.164], ["Si", 0.0, 0.8333, 0.164], ["Si", 0.0, 0.3333, 0.164], ["C", 1.0, 0.5, 0.1775], ["C", 0.1667, 0.8333, 0.1775], ["C", 0.0, 0.0, 0.1775], ["C", 0.1667, 0.3333, 0.1775], ["C", 0.3333, 0.6667, 0.1775], ["C", 0.3333, 0.1667, 0.1775], ["C", 0.5, 0.5, 0.1775], ["C", 0.6667, 0.8333, 0.1775], ["C", 0.5, 1.0, 0.1775], ["C", 0.6667, 0.3333, 0.1775], ["C", 0.8333, 0.6667, 0.1775], ["C", 0.8333, 0.1667, 0.1775], ["Si", 1.0, 0.5, 0.2186], ["Si", 0.1667, 0.8333, 0.2186], ["Si", 0.0, 0.0, 0.2186], ["Si", 0.1667, 0.3333, 0.2186], ["Si", 0.3333, 0.6667, 0.2186], ["Si", 0.3333, 0.1667, 0.2186], ["Si", 0.5, 0.5, 0.2186], ["Si", 0.6667, 0.8333, 0.2186], ["Si", 0.5, 1.0, 0.2186], ["Si", 0.6667, 0.3333, 0.2186], ["Si", 0.8333, 0.6667, 0.2186], ["Si", 0.8333, 0.1667, 0.2186], ["C", 0.1667, 0.6667, 0.2323], ["C", 0.3333, 0.0, 0.2323], ["C", 0.1667, 0.1667, 0.2323], ["C", 0.3333, 0.5, 0.2323], ["C", 0.5, 0.8333, 0.2323], ["C", 0.5, 0.3333, 0.2323], ["C", 0.6667, 0.6667, 0.2323], ["C", 0.8333, 0.0, 0.2323], ["C", 0.6667, 0.1667, 0.2323], ["C", 0.8333, 0.5, 0.2323], ["C", 0.0, 0.8333, 0.2323], ["C", 0.0, 0.3333, 0.2323], ["H", 0.1667, 0.6667, 0.2555], ["H", 0.3333, 0.0, 0.2555], ["H", 0.1667, 0.1667, 0.2555], ["H", 0.3333, 0.5, 0.2555], ["H", 0.5, 0.8333, 0.2555], ["H", 0.5, 0.3333, 0.2555], ["H", 0.6667, 0.6667, 0.2555], ["H", 0.8333, 0.0, 0.2555], ["H", 0.6667, 0.1667, 0.2555], ["H", 0.8333, 0.5, 0.2555], ["H", 0.0, 0.8333, 0.2555], ["H", 0.0, 0.3333, 0.2555], ["O", 0.9881, 0.1962, 0.9133], ["O", 0.2832, 0.5133, 0.6859], ["O", 0.0436, 0.1787, 0.7223], ["Si", 0.5137, 0.0301, 0.7869], ["Si", 0.7769, 0.5917, 0.845], ["Si", 0.2789, 0.0884, 0.9009], ["O", 0.4048, 0.9091, 0.7646], ["O", 0.3522, 0.2912, 0.8139], ["Si", 0.1615, 0.2084, 0.7463], ["O", 0.4921, 0.2245, 0.6764], ["O", 0.2315, 0.5831, 0.8679], ["O", 0.6165, 0.8448, 0.8592], ["Si", 0.4469, 0.4789, 0.7528], ["Si", 0.4482, 0.0616, 0.8532], ["O", 0.2946, 0.6463, 0.8142], ["O", 0.3113, 0.6736, 0.9654], ["O", 0.1627, 0.0565, 0.7453], ["Si", 0.9153, 0.1395, 0.7], ["O", 0.7809, 0.097, 0.723], ["O", 0.3414, 0.1595, 0.9661], ["O", 0.4367, 0.1344, 0.9173], ["O", 0.7724, 0.7188, 0.8633], ["O", 0.801, 0.7416, 0.6539], ["O", 0.7027, 0.0138, 0.9047], ["Si", 0.6473, 0.3458, 0.689], ["O", 0.267, 0.2722, 0.6753], ["O", 0.1779, 0.6658, 0.9177], ["Si", 0.1596, 0.2912, 0.9253], ["Si", 0.9268, 0.9534, 0.7949], ["Si", 0.8335, 0.909, 0.6492], ["O", 0.6783, 0.3507, 0.6288], ["O", 0.9817, 0.9919, 0.6301], ["O", 0.4087, 0.7777, 0.7112], ["Zn", 0.978, 0.8632, 0.9299], ["O", 0.1597, 0.3059, 0.9609], ["O", 0.8172, 0.1567, 0.9649], ["Si", 0.1885, 0.3625, 0.6682], ["Si", 0.4302, 0.643, 0.701], ["Si", 0.5527, 0.8839, 0.8872], ["O", 0.4453, 0.008, 0.8195], ["O", 0.6265, 0.2982, 0.9631], ["O", 0.9766, 0.9854, 0.9631], ["Si", 0.7943, 0.105, 0.759], ["O", 0.2129, 0.848, 0.7268], ["Si", 0.2788, 0.6118, 0.9016], ["O", 0.2429, 0.4576, 0.9146], ["O", 0.8908, 0.0171, 0.8684], ["O", 0.2473, 0.6392, 0.7552], ["O", 0.8207, 0.6705, 0.9662], ["O", 0.7652, 0.7701, 0.922], ["O", 0.6363, 0.5028, 0.8236], ["O", 0.5053, 0.0144, 0.6307], ["O", 0.1447, 0.2657, 0.7777], ["Si", 0.3263, 0.1645, 0.6667], ["O", 0.1774, 0.3645, 0.6329], ["O", 0.1586, 0.3541, 0.8319], ["O", 0.4279, 0.5357, 0.8422], ["Si", 0.9594, 0.6932, 0.7917], ["O", 0.9217, 0.6757, 0.8258], ["O", 0.6713, 0.3312, 0.7233], ["O", 0.8066, 0.3282, 0.819], ["O", 0.6897, 0.8697, 0.6297], ["Zn", 0.9594, 0.455, 0.6735], ["Zn", 0.8069, 0.0004, 0.9447], ["O", 0.536, 0.5275, 0.6324], ["Si", 0.2724, 0.5278, 0.839], ["Zn", 0.6752, 0.1764, 0.6452], ["Si", 0.5462, 0.2651, 0.7474], ["Si", 0.1617, 0.6781, 0.6438], ["O", 0.7702, 0.3117, 0.6774], ["O", 0.4141, 0.1332, 0.7305], ["O", 0.3154, 0.1483, 0.6318], ["O", 0.796, 0.8805, 0.818], ["O", 0.309, 0.3492, 0.7361], ["O", 0.8526, 0.275, 0.7645], ["Si", 0.1659, 0.669, 0.9523], ["Si", 0.4739, 0.4654, 0.8158], ["O", 0.6603, 0.501, 0.682], ["O", 0.8528, 0.2538, 0.8713], ["O", 0.321, 0.0881, 0.8661], ["O", 0.3068, 0.6788, 0.6308], ["O", 0.4882, 0.0158, 0.9646], ["O", 0.452, 0.9439, 0.875], ["Si", 0.2504, 0.0128, 0.7222], ["O", 0.1568, 0.8083, 0.9651], ["O", 0.5971, 0.2121, 0.8567], ["O", 0.2434, 0.2171, 0.9103], ["O", 0.664, 0.8175, 0.967], ["O", 0.1293, 0.7431, 0.7894], ["O", 0.1616, 0.8186, 0.6296], ["O", 0.4479, 0.5337, 0.7859], ["O", 0.54, 0.5399, 0.9626], ["Si", 0.8634, 0.1272, 0.8883], ["O", 0.0196, 0.5307, 0.6284], ["O", 0.8571, 0.0007, 0.6787], ["O", 0.4944, 0.6087, 0.7302], ["O", 0.4495, 0.7383, 0.9057], ["O", 0.0234, 0.5233, 0.9646], ["Si", 0.4783, 0.154, 0.9511], ["O", 0.548, 0.4095, 0.7579], ["Si", 0.6886, 0.688, 0.9515], ["Si", 0.1797, 0.242, 0.8107], ["Si", 0.6362, 0.6087, 0.6611], ["O", 0.8623, 0.5307, 0.7774], ["O", 0.0698, 0.0679, 0.814], ["Si", 0.3216, 0.7948, 0.7385], ["O", 0.8414, 0.1729, 0.6292], ["O", 0.8927, 0.0354, 0.7692], ["O", 0.7964, 0.4757, 0.8646], ["O", 0.0559, 0.469, 0.7938], ["O", 0.0151, 0.2906, 0.6794], ["O", 0.1172, 0.6417, 0.6768], ["O", 0.5583, 0.6856, 0.6776], ["Si", 0.7734, 0.8644, 0.8526], ["Si", 0.7666, 0.3187, 0.853], ["O", 0.9363, 0.8216, 0.7792], ["Si", 0.8855, 0.3969, 0.7884], ["Si", 0.1878, 0.6288, 0.788], ["O", 0.2273, 0.026, 0.6875], ["O", 0.6578, 0.0183, 0.7809], ["O", 0.1445, 0.9354, 0.9088], ["O", 0.5628, 0.1949, 0.7771]]}, "structure_after_r2scan": {"lattice_angstrom": [[9.228, 5.328, 0.0], [-9.228, 5.328, 0.0], [0.0, 0.0, 46.068]], "sites_fractional": [["Si", 0.0031, 0.5036, 0.5931], ["Si", 0.1697, 0.8343, 0.5944], ["Si", 0.9984, 0.004, 0.5947], ["Si", 0.1695, 0.3401, 0.5975], ["Si", 0.3334, 0.6716, 0.5955], ["Si", 0.3325, 0.1646, 0.5965], ["Si", 0.5071, 0.504, 0.597], ["Si", 0.6712, 0.8451, 0.5946], ["Si", 0.502, 0.0043, 0.5962], ["Si", 0.6668, 0.3344, 0.595], ["Si", 0.8359, 0.6699, 0.5881], ["Si", 0.8363, 0.1709, 0.5949], ["C", 0.1685, 0.6694, 0.5797], ["C", 0.3334, 0.0016, 0.5815], ["C", 0.1678, 0.1709, 0.5832], ["C", 0.3385, 0.5045, 0.5837], ["C", 0.5009, 0.8356, 0.582], ["C", 0.4983, 0.3347, 0.5825], ["C", 0.6689, 0.6722, 0.5819], ["C", 0.8361, 0.0045, 0.5799], ["C", 0.6684, 0.1693, 0.5806], ["C", 0.8349, 0.5029, 0.5806], ["C", 0.0033, 0.8379, 0.5815], ["C", 0.0046, 0.3378, 0.5815], ["Si", 0.1677, 0.6672, 0.5397], ["Si", 0.3339, 0.0003, 0.5406], ["Si", 0.1667, 0.1681, 0.5412], ["Si", 0.334, 0.5002, 0.5414], ["Si", 0.5001, 0.834, 0.5408], ["Si", 0.4985, 0.3325, 0.5411], ["Si", 0.6662, 0.6673, 0.5398], ["Si", 0.8336, 0.0013, 0.5399], ["Si", 0.6664, 0.1664, 0.5405], ["Si", 0.8334, 0.4997, 0.5394], ["Si", 0.0009, 0.8343, 0.5396], ["Si", 0.0013, 0.3338, 0.5405], ["C", 0.1667, 0.5, 0.5267], ["C", 0.3333, 0.8333, 0.5267], ["C", 0.1667, 1.0, 0.5267], ["C", 0.3333, 0.3333, 0.5267], ["C", 0.5, 0.6667, 0.5267], ["C", 0.5, 0.1667, 0.5267], ["C", 0.6667, 0.5, 0.5267], ["C", 0.8333, 0.8333, 0.5267], ["C", 0.6667, 1.0, 0.5267], ["C", 0.8333, 0.3333, 0.5267], ["C", 0.0, 0.6667, 0.5267], ["C", 0.0, 0.1667, 0.5267], ["Si", 0.1667, 0.5, 0.4856], ["Si", 0.3333, 0.8333, 0.4856], ["Si", 0.1667, 1.0, 0.4856], ["Si", 0.3333, 0.3333, 0.4856], ["Si", 0.5, 0.6667, 0.4856], ["Si", 0.5, 0.1667, 0.4856], ["Si", 0.6667, 0.5, 0.4856], ["Si", 0.8333, 0.8333, 0.4856], ["Si", 0.6667, 1.0, 0.4856], ["Si", 0.8333, 0.3333, 0.4856], ["Si", 0.0, 0.6667, 0.4856], ["Si", 0.0, 0.1667, 0.4856], ["C", 0.1667, 0.6667, 0.4719], ["C", 0.3333, 0.0, 0.4719], ["C", 0.1667, 0.1667, 0.4719], ["C", 0.3333, 0.5, 0.4719], ["C", 0.5, 0.8333, 0.4719], ["C", 0.5, 0.3333, 0.4719], ["C", 0.6667, 0.6667, 0.4719], ["C", 0.8333, 0.0, 0.4719], ["C", 0.6667, 0.1667, 0.4719], ["C", 0.8333, 0.5, 0.4719], ["C", 0.0, 0.8333, 0.4719], ["C", 0.0, 0.3333, 0.4719], ["Si", 0.1667, 0.6667, 0.4309], ["Si", 0.3333, 0.0, 0.4309], ["Si", 0.1667, 0.1667, 0.4309], ["Si", 0.3333, 0.5, 0.4309], ["Si", 0.5, 0.8333, 0.4309], ["Si", 0.5, 0.3333, 0.4309], ["Si", 0.6667, 0.6667, 0.4309], ["Si", 0.8333, 0.0, 0.4309], ["Si", 0.6667, 0.1667, 0.4309], ["Si", 0.8333, 0.5, 0.4309], ["Si", 0.0, 0.8333, 0.4309], ["Si", 0.0, 0.3333, 0.4309], ["C", 1.0, 0.5, 0.4174], ["C", 0.1667, 0.8333, 0.4174], ["C", 0.0, 0.0, 0.4174], ["C", 0.1667, 0.3333, 0.4174], ["C", 0.3333, 0.6667, 0.4174], ["C", 0.3333, 0.1667, 0.4174], ["C", 0.5, 0.5, 0.4174], ["C", 0.6667, 0.8333, 0.4174], ["C", 0.5, 1.0, 0.4174], ["C", 0.6667, 0.3333, 0.4174], ["C", 0.8333, 0.6667, 0.4174], ["C", 0.8333, 0.1667, 0.4174], ["Si", 1.0, 0.5, 0.3762], ["Si", 0.1667, 0.8333, 0.3762], ["Si", 0.0, 0.0, 0.3762], ["Si", 0.1667, 0.3333, 0.3762], ["Si", 0.3333, 0.6667, 0.3762], ["Si", 0.3333, 0.1667, 0.3762], ["Si", 0.5, 0.5, 0.3762], ["Si", 0.6667, 0.8333, 0.3762], ["Si", 0.5, 1.0, 0.3762], ["Si", 0.6667, 0.3333, 0.3762], ["Si", 0.8333, 0.6667, 0.3762], ["Si", 0.8333, 0.1667, 0.3762], ["C", 0.1667, 0.6667, 0.3626], ["C", 0.3333, 0.0, 0.3626], ["C", 0.1667, 0.1667, 0.3626], ["C", 0.3333, 0.5, 0.3626], ["C", 0.5, 0.8333, 0.3626], ["C", 0.5, 0.3333, 0.3626], ["C", 0.6667, 0.6667, 0.3626], ["C", 0.8333, 0.0, 0.3626], ["C", 0.6667, 0.1667, 0.3626], ["C", 0.8333, 0.5, 0.3626], ["C", 0.0, 0.8333, 0.3626], ["C", 0.0, 0.3333, 0.3626], ["H", 0.1667, 0.6667, 0.3393], ["H", 0.3333, 0.0, 0.3393], ["H", 0.1667, 0.1667, 0.3393], ["H", 0.3333, 0.5, 0.3393], ["H", 0.5, 0.8333, 0.3393], ["H", 0.5, 0.3333, 0.3393], ["H", 0.6667, 0.6667, 0.3393], ["H", 0.8333, 0.0, 0.3393], ["H", 0.6667, 0.1667, 0.3393], ["H", 0.8333, 0.5, 0.3393], ["H", 0.0, 0.8333, 0.3393], ["H", 0.0, 0.3333, 0.3393], ["Si", 0.9998, 0.4973, 1.0], ["Si", 0.1637, 0.8284, 0.001], ["Si", 0.9942, 0.9942, 0.9988], ["Si", 0.1625, 0.3244, 0.9969], ["Si", 0.3293, 0.6645, 0.0006], ["Si", 0.3294, 0.163, 0.0012], ["Si", 0.504, 0.503, 0.9986], ["Si", 0.6647, 0.8308, 0.0027], ["Si", 0.4971, 0.9993, 0.0003], ["Si", 0.6588, 0.3252, 0.9987], ["Si", 0.8321, 0.664, 0.0017], ["Si", 0.8278, 0.1636, 0.9993], ["C", 0.1641, 0.6635, 0.0151], ["C", 0.3295, 0.9959, 0.0143], ["C", 0.1621, 0.1618, 0.0127], ["C", 0.3314, 0.4957, 0.0109], ["C", 0.4971, 0.8317, 0.0133], ["C", 0.4977, 0.3338, 0.0131], ["C", 0.6657, 0.6646, 0.0152], ["C", 0.8315, 0.9983, 0.014], ["C", 0.6633, 0.1646, 0.0141], ["C", 0.8294, 0.4938, 0.0121], ["C", 0.9989, 0.8312, 0.0136], ["C", 0.9998, 0.3304, 0.0122], ["Si", 0.1661, 0.666, 0.0552], ["Si", 0.3324, 0.9989, 0.0549], ["Si", 0.1653, 0.1658, 0.0541], ["Si", 0.3326, 0.4984, 0.0536], ["Si", 0.4993, 0.8335, 0.0547], ["Si", 0.4999, 0.334, 0.0543], ["Si", 0.6663, 0.6659, 0.0553], ["Si", 0.8334, 0.0, 0.0546], ["Si", 0.666, 0.1665, 0.0546], ["Si", 0.8322, 0.4979, 0.0542], ["Si", 0.0001, 0.8335, 0.0547], ["Si", 0.0004, 0.3328, 0.0538], ["C", 0.1667, 0.5, 0.0682], ["C", 0.3333, 0.8333, 0.0682], ["C", 0.1667, 1.0, 0.0682], ["C", 0.3333, 0.3333, 0.0682], ["C", 0.5, 0.6667, 0.0682], ["C", 0.5, 0.1667, 0.0682], ["C", 0.6667, 0.5, 0.0682], ["C", 0.8333, 0.8333, 0.0682], ["C", 0.6667, 1.0, 0.0682], ["C", 0.8333, 0.3333, 0.0682], ["C", 0.0, 0.6667, 0.0682], ["C", 0.0, 0.1667, 0.0682], ["Si", 0.1667, 0.5, 0.1093], ["Si", 0.3333, 0.8333, 0.1093], ["Si", 0.1667, 1.0, 0.1093], ["Si", 0.3333, 0.3333, 0.1093], ["Si", 0.5, 0.6667, 0.1093], ["Si", 0.5, 0.1667, 0.1093], ["Si", 0.6667, 0.5, 0.1093], ["Si", 0.8333, 0.8333, 0.1093], ["Si", 0.6667, 1.0, 0.1093], ["Si", 0.8333, 0.3333, 0.1093], ["Si", 0.0, 0.6667, 0.1093], ["Si", 0.0, 0.1667, 0.1093], ["C", 0.1667, 0.6667, 0.123], ["C", 0.3333, 0.0, 0.123], ["C", 0.1667, 0.1667, 0.123], ["C", 0.3333, 0.5, 0.123], ["C", 0.5, 0.8333, 0.123], ["C", 0.5, 0.3333, 0.123], ["C", 0.6667, 0.6667, 0.123], ["C", 0.8333, 0.0, 0.123], ["C", 0.6667, 0.1667, 0.123], ["C", 0.8333, 0.5, 0.123], ["C", 0.0, 0.8333, 0.123], ["C", 0.0, 0.3333, 0.123], ["Si", 0.1667, 0.6667, 0.164], ["Si", 0.3333, 0.0, 0.164], ["Si", 0.1667, 0.1667, 0.164], ["Si", 0.3333, 0.5, 0.164], ["Si", 0.5, 0.8333, 0.164], ["Si", 0.5, 0.3333, 0.164], ["Si", 0.6667, 0.6667, 0.164], ["Si", 0.8333, 0.0, 0.164], ["Si", 0.6667, 0.1667, 0.164], ["Si", 0.8333, 0.5, 0.164], ["Si", 0.0, 0.8333, 0.164], ["Si", 0.0, 0.3333, 0.164], ["C", 1.0, 0.5, 0.1775], ["C", 0.1667, 0.8333, 0.1775], ["C", 0.0, 0.0, 0.1775], ["C", 0.1667, 0.3333, 0.1775], ["C", 0.3333, 0.6667, 0.1775], ["C", 0.3333, 0.1667, 0.1775], ["C", 0.5, 0.5, 0.1775], ["C", 0.6667, 0.8333, 0.1775], ["C", 0.5, 1.0, 0.1775], ["C", 0.6667, 0.3333, 0.1775], ["C", 0.8333, 0.6667, 0.1775], ["C", 0.8333, 0.1667, 0.1775], ["Si", 1.0, 0.5, 0.2186], ["Si", 0.1667, 0.8333, 0.2186], ["Si", 0.0, 0.0, 0.2186], ["Si", 0.1667, 0.3333, 0.2186], ["Si", 0.3333, 0.6667, 0.2186], ["Si", 0.3333, 0.1667, 0.2186], ["Si", 0.5, 0.5, 0.2186], ["Si", 0.6667, 0.8333, 0.2186], ["Si", 0.5, 1.0, 0.2186], ["Si", 0.6667, 0.3333, 0.2186], ["Si", 0.8333, 0.6667, 0.2186], ["Si", 0.8333, 0.1667, 0.2186], ["C", 0.1667, 0.6667, 0.2323], ["C", 0.3333, 0.0, 0.2323], ["C", 0.1667, 0.1667, 0.2323], ["C", 0.3333, 0.5, 0.2323], ["C", 0.5, 0.8333, 0.2323], ["C", 0.5, 0.3333, 0.2323], ["C", 0.6667, 0.6667, 0.2323], ["C", 0.8333, 0.0, 0.2323], ["C", 0.6667, 0.1667, 0.2323], ["C", 0.8333, 0.5, 0.2323], ["C", 0.0, 0.8333, 0.2323], ["C", 0.0, 0.3333, 0.2323], ["H", 0.1667, 0.6667, 0.2555], ["H", 0.3333, 0.0, 0.2555], ["H", 0.1667, 0.1667, 0.2555], ["H", 0.3333, 0.5, 0.2555], ["H", 0.5, 0.8333, 0.2555], ["H", 0.5, 0.3333, 0.2555], ["H", 0.6667, 0.6667, 0.2555], ["H", 0.8333, 0.0, 0.2555], ["H", 0.6667, 0.1667, 0.2555], ["H", 0.8333, 0.5, 0.2555], ["H", 0.0, 0.8333, 0.2555], ["H", 0.0, 0.3333, 0.2555], ["O", 0.9855, 0.1825, 0.9143], ["O", 0.2865, 0.5016, 0.6865], ["O", 0.0445, 0.1666, 0.7233], ["Si", 0.5169, 0.0168, 0.7874], ["Si", 0.7816, 0.5771, 0.8458], ["Si", 0.278, 0.079, 0.9012], ["O", 0.4111, 0.8946, 0.7649], ["O", 0.3578, 0.277, 0.8148], ["Si", 0.165, 0.1951, 0.7465], ["O", 0.4932, 0.2215, 0.6765], ["O", 0.2344, 0.5721, 0.8677], ["O", 0.6178, 0.8285, 0.8603], ["Si", 0.4506, 0.4647, 0.7532], ["Si", 0.4484, 0.0493, 0.8535], ["O", 0.3029, 0.6327, 0.8142], ["O", 0.3106, 0.6713, 0.9653], ["O", 0.1663, 0.0435, 0.7449], ["Si", 0.9164, 0.1286, 0.701], ["O", 0.7825, 0.0828, 0.7244], ["O", 0.3409, 0.1572, 0.966], ["O", 0.4365, 0.1287, 0.9175], ["O", 0.775, 0.7026, 0.8641], ["O", 0.8029, 0.7362, 0.6529], ["O", 0.7017, 0.0012, 0.9051], ["Si", 0.651, 0.3397, 0.6886], ["O", 0.2614, 0.2569, 0.676], ["O", 0.1767, 0.6575, 0.9174], ["Si", 0.1583, 0.2811, 0.926], ["Si", 0.931, 0.9401, 0.7964], ["Si", 0.8342, 0.9038, 0.649], ["O", 0.6798, 0.3454, 0.629], ["O", 0.9819, 0.9891, 0.6301], ["O", 0.413, 0.7658, 0.7117], ["Zn", 0.9784, 0.8546, 0.9317], ["O", 0.1594, 0.2999, 0.9612], ["O", 0.8161, 0.1567, 0.9649], ["Si", 0.1888, 0.3522, 0.6685], ["Si", 0.4339, 0.6309, 0.7015], ["Si", 0.5532, 0.8706, 0.8877], ["O", 0.4455, 0.997, 0.8196], ["O", 0.6251, 0.2964, 0.9632], ["O", 0.9776, 0.9828, 0.9633], ["Si", 0.7977, 0.0912, 0.7603], ["O", 0.2172, 0.8361, 0.7272], ["Si", 0.2765, 0.6012, 0.9017], ["O", 0.238, 0.4462, 0.9146], ["O", 0.8917, 0.0005, 0.8699], ["O", 0.248, 0.6256, 0.7554], ["O", 0.8213, 0.6702, 0.9662], ["O", 0.7647, 0.7636, 0.9217], ["O", 0.6423, 0.4899, 0.824], ["O", 0.5026, 0.0089, 0.6307], ["O", 0.1506, 0.2508, 0.7783], ["Si", 0.3271, 0.1554, 0.6666], ["O", 0.1777, 0.358, 0.6333], ["O", 0.1648, 0.3413, 0.8324], ["O", 0.433, 0.5215, 0.8429], ["Si", 0.9664, 0.681, 0.7929], ["O", 0.9272, 0.6606, 0.8269], ["O", 0.6742, 0.3237, 0.723], ["O", 0.81, 0.3143, 0.8195], ["O", 0.6903, 0.8667, 0.6299], ["Zn", 0.9605, 0.4418, 0.6715], ["Zn", 0.8124, 0.0015, 0.9459], ["O", 0.5378, 0.5219, 0.6324], ["Si", 0.2784, 0.5151, 0.8394], ["Zn", 0.6733, 0.1676, 0.645], ["Si", 0.5504, 0.2515, 0.7471], ["Si", 0.1619, 0.6731, 0.6439], ["O", 0.7709, 0.3009, 0.6773], ["O", 0.4188, 0.1188, 0.7303], ["O", 0.3166, 0.1439, 0.6317], ["O", 0.8004, 0.8665, 0.8195], ["O", 0.3125, 0.3355, 0.7364], ["O", 0.8581, 0.262, 0.7655], ["Si", 0.1652, 0.6652, 0.952], ["Si", 0.4791, 0.4514, 0.8165], ["O", 0.668, 0.4966, 0.6817], ["O", 0.8539, 0.2371, 0.8712], ["O", 0.3212, 0.0756, 0.8665], ["O", 0.3064, 0.6745, 0.6307], ["O", 0.4872, 0.0136, 0.9648], ["O", 0.4544, 0.9317, 0.875], ["Si", 0.2547, 0.0003, 0.7218], ["O", 0.1547, 0.804, 0.9649], ["O", 0.5982, 0.199, 0.8568], ["O", 0.2418, 0.2083, 0.9101], ["O", 0.6657, 0.8157, 0.9667], ["O", 0.1363, 0.7309, 0.7909], ["O", 0.159, 0.8125, 0.6298], ["O", 0.4525, 0.5187, 0.7864], ["O", 0.5398, 0.5374, 0.9627], ["Si", 0.8626, 0.1118, 0.889], ["O", 0.0188, 0.5257, 0.6285], ["O", 0.8584, 0.9911, 0.6792], ["O", 0.4968, 0.5946, 0.7307], ["O", 0.4475, 0.7258, 0.9061], ["O", 0.023, 0.5204, 0.9645], ["Si", 0.478, 0.1516, 0.9512], ["O", 0.5498, 0.3934, 0.7585], ["Si", 0.6874, 0.6845, 0.9512], ["Si", 0.1858, 0.2285, 0.8115], ["Si", 0.6402, 0.602, 0.6608], ["O", 0.87, 0.5195, 0.7781], ["O", 0.0743, 0.0553, 0.8153], ["Si", 0.3248, 0.7817, 0.7388], ["O", 0.8425, 0.1702, 0.6294], ["O", 0.8959, 0.0218, 0.7707], ["O", 0.8, 0.4605, 0.8654], ["O", 0.0612, 0.4561, 0.7948], ["O", 0.0166, 0.2807, 0.6805], ["O", 0.1187, 0.6309, 0.6768], ["O", 0.5625, 0.6766, 0.6782], ["Si", 0.775, 0.8481, 0.854], ["Si", 0.7681, 0.3037, 0.8534], ["O", 0.9437, 0.8101, 0.7808], ["Si", 0.8909, 0.3845, 0.7892], ["Si", 0.1932, 0.6156, 0.7886], ["O", 0.2329, 0.014, 0.6872], ["O", 0.6629, 0.0069, 0.7828], ["O", 0.143, 0.9271, 0.9094], ["O", 0.5675, 0.1803, 0.7765]]}, "definitions": "The barrier for holes is the channel's valence edge less the insulator's, and that for electrons is the insulator's conduction edge less the channel's. By our own rule, the glass's valence edge passes over one filled level for every 20 anions, which in oxides usually puts it 0.2 to 0.7 eV under the highest, and with nitrogen can put it further. Its conduction edge passes over up to as many empty levels that are spread over fewer than ten atoms.", "run_times": ["r²SCAN and HSE06 on the channel's crystal (8 atoms): 8 s on 16 vCPUs (Intel Xeon).", "melt, quench and vibrations of the glass with PET-MAD, 6 runs (116 atoms): 1,247 to 2,965 s each on 4 vCPUs (AMD EPYC, Intel Xeon).", "r²SCAN relaxation of the glass in the DFT code, 6 runs (116 atoms): 167 to 259 s each on 16 vCPUs (AMD EPYC, Intel Xeon).", "levels of the glass in the DFT code, once with HSE06 and twice with dielectric-dependent PBE0, 6 runs (116 atoms): 216 to 389 s each on 16 vCPUs (AMD EPYC, Intel Xeon).", "melt and quench of the insulator on the channel with PET-MAD, 10 runs (290 atoms): 1,285 to 1,750 s each on 16 vCPUs (AMD EPYC).", "r²SCAN relaxation of the stack in the DFT code, 10 runs (386 atoms): 127 to 321 s each on 16 vCPUs (AMD EPYC, Intel Xeon)."]}